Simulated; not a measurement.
{"formula": "Ca3Ag5Ga6", "space_group": "Immm", "property": "relaxed structure and formation energy", "method": {"name": "r²SCAN", "program": "dft", "known_error": "On alloys and other crystals with few anions or none in our tests, it missed measured formation enthalpies by 0.05 eV per atom and volumes by 1.5% on average. Its competing phases and elements may have used any of our builds. Put on one zero, their energies agreed within 0.13 meV per atom in nine of ten, but about one magnetic run in fifty ended in another state."}, "notes": ["A learned potential took the relaxation's first steps, and DFT finished it. No distortion of lower symmetry was looked for, except any that an order of spins or orbitals brings, so the crystal may be unstable against one.", "The hull is built from a list of measured and predicted phases of these elements, in the same method. Most of those were relaxed by a learned potential and then loosely by DFT, which in a few left the potential's cell as it was.", "In our tests the cohesive energies of 22 transition metals missed by 0.4 eV per atom on average, and a compound carries its elements' errors in proportion.", "The states at the Fermi level are averaged over about 0.1 eV.", "A label such as Ca1 counts that element's sites, in the structure's order.", "The formation energy is relative to fcc Ca, fcc Ag and α-Ga.", "Our list of phases has no other structure of this formula, so none was compared."], "values": {"formation_energy_eV_per_atom": -0.305, "energy_above_hull_meV_per_atom": 81, "cohesive_energy_eV_per_atom": 2.99, "band_gap_eV": 0.0, "states_at_fermi_level_per_eV_per_atom": 0.34, "unenhanced_sommerfeld_coefficient_mJ_per_K2_per_mol_of_atoms": 0.81, "density_g_per_cm3": 6.37, "volume_Å3_per_atom": 20.06, "magnetic_order": "none", "dimensions_of_bonding": 3, "is_polar": false, "nearest_neighbours_Å": {"Ag–Ga": 2.65, "Ca–Ag": 3.13, "Ca–Ga": 3.16}, "neighbours": {"Ca1": "8 Ga (4 at 3.31 and 4 at 3.65 Å), 8 Ag at 3.39 Å and 2 Ca at 3.99 Å", "Ca2": "8 Ag (4 at 3.13, 2 at 3.33 and 2 at 3.60 Å), 6 Ga (4 at 3.16 and 2 at 3.27 Å) and 1 Ca at 3.99 Å [2 more Ga at 3.69 Å]", "Ag1": "8 Ga (4 at 2.71 and 4 at 2.97 Å) and 4 Ca at 3.33 Å [cuboctahedron]", "Ag2": "4 Ga (2 at 2.65, 1 at 2.69 and 1 at 2.75 Å), 1 Ag at 2.82 Å and 5 Ca (2 at 3.13, 2 at 3.39 and 1 at 3.60 Å)", "Ga1": "4 Ag (2 at 2.69 and 2 at 2.97 Å), 4 Ga at 2.72 Å and 4 Ca (2 at 3.27 and 2 at 3.65 Å)", "Ga2": "4 Ag (2 at 2.65, 1 at 2.71 and 1 at 2.75 Å), 2 Ga at 2.72 Å and 3 Ca (2 at 3.16 and 1 at 3.31 Å)"}, "lowest_mixture_of_other_formulas": [{"formula": "CaGa2", "space_group": "P6_3/mmc", "share_of_atoms": 0.643, "formation_energy_eV_per_atom": -0.601, "structure_is_from": "the Materials Project"}, {"formula": "Ag", "share_of_atoms": 0.357}], "energy_above_that_mixture_meV_per_atom": 81}, "structure": {"cell": {"a": 4.298, "b": 9.997, "c": 13.069}, "sites": [["Ca", "2a", 0, 0, 0], ["Ca", "4i", 0, 0, 0.3055], ["Ag", "2d", 0.5, 0, 0.5], ["Ag", "8l", 0, 0.359, 0.3307], ["Ga", "4h", 0, 0.2053, 0.5], ["Ga", "8l", 0, 0.2862, 0.1275]], "relaxed_in": "r²SCAN", "before_relaxation": {"source": "a calculated one from the Alexandria database", "space_group": "Immm", "cell": {"a": 4.486, "b": 9.887, "c": 13.152}, "sites": [["Ca", "2a", 0, 0, 0], ["Ca", "4i", 0, 0, 0.3058], ["Ag", "2d", 0.5, 0, 0.5], ["Ag", "8l", 0, 0.3563, 0.3289], ["Ga", "4h", 0, 0.2027, 0.5], ["Ga", "8l", 0, 0.282, 0.1266]]}}, "notes_on_the_results": {"notes": ["No lower state came from starting with parallel spins."]}, "run_times": {"relaxation_and_ground_state": ["The learned potential PET-MAD, first guess at the structure, which DFT may not use (14 atoms): 10 s on 4 vCPUs (AMD EPYC).", "r²SCAN single point, 2 runs (14 atoms): 21 s (135 k-points, light settings) and 31 s (40 k-points, spin-polarised) on 4 vCPUs (Intel Xeon).", "r²SCAN single point, 3 runs (14 atoms): from 11 s (135 k-points, spin-polarised, light settings) to 23 s (324 k-points) on 16 vCPUs (Intel Xeon), summing to 52 s.", "r²SCAN relaxation, 2 runs (14 atoms, 5 steps): 20 s (135 k-points) and 28 s (324 k-points) on 16 vCPUs (Intel Xeon).", "r²SCAN single point with band energies (14 atoms, 160 k-points, bands at 148 k-points): 25 s on 16 vCPUs (AMD EPYC).", "Together these used 37 vCPU-minutes."]}}